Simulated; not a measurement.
{"formula": "PbFeCr2F8", "space_group": "P-1", "property": "relaxed structure and formation energy", "method": {"name": "r²SCAN+U (U = 2.5 eV on Fe and 1 eV on Cr)", "program": "dft", "known_error": "On oxides and halides with a U in our tests, it missed measured formation enthalpies by 0.03 eV per atom and volumes by 1% on average. Its competing phases and elements may have used any of our builds. Put on one zero, their energies agreed within 0.13 meV per atom in nine of ten, but about one magnetic run in fifty ended in another state."}, "notes": ["A learned potential took the relaxation's first steps, and DFT finished it. No distortion of lower symmetry was looked for, except any that an order of spins or orbitals brings, so the crystal may be unstable against one.", "The values with spin–orbit coupling rest on a further run, with no atom moved and the spins started along c. All the others leave it out. In our tests on four compounds of Pb, formation energies lay 0.12 eV per atom below measured enthalpies on average without the coupling, and 0.03 below with it.", "The hull is built from a list of measured and predicted phases of these elements, in the same method. Most of those were relaxed by a learned potential and then loosely by DFT, which in a few left the potential's cell as it was.", "The energies of the metals with a U, and of O₂, F₂ and Cl₂, each have a shift that is fitted to measured formation enthalpies.", "In our tests on fluorides of Cr and Co, the method favoured the metal's higher valence by about 0.2 eV per metal atom, which bears on the energy above the hull.", "A label such as F1 counts that element's sites, in the structure's order.", "The formation energy is relative to fcc Pb, Fe's fitted energy, Cr's fitted energy and F₂'s fitted energy.", "Our list of phases has no other structure of this formula, so none was compared.", "In our tests on five chlorides and bromides, the gap in r²SCAN with a U was up to 1.5 eV too narrow. We have tested no fluoride, whose gap may be several eV too narrow.", "With spin–orbit coupling a gap in r²SCAN+U is usually too narrow, so it needn't be nearer the real one than the gap without.", "r²SCAN+U can choose the wrong magnetic order, or give one to a crystal that really has none."], "caution": "Some of these results are doubtful; see the notes after them.", "values": {"formation_energy_eV_per_atom": -2.593, "energy_above_hull_meV_per_atom": 93, "band_gap_eV": 2.1, "gap_is_direct": false, "least_direct_gap_eV": 2.28, "density_g_per_cm3": 5.13, "volume_Å3_per_atom": 13.99, "magnetic_order": "ferrimagnetic", "kind_of_order_is_decided_in_this_method": false, "net_moment_μB_per_formula_unit": 4.0, "formation_energy_with_spin_orbit_eV_per_atom": -2.561, "band_gap_with_spin_orbit_eV": 1.82, "dimensions_of_bonding": 3, "is_polar": false, "nearest_neighbours_Å": {"Cr–F": 1.96, "Fe–F": 2.03, "Pb–F": 2.44}, "neighbours": {"Pb": "8 F at 2.44 to 2.82 Å", "Fe": "6 F (2 at 2.03, 2 at 2.10 and 2 at 2.16 Å) [FeF₆ octahedron, angles 78 to 102°]", "Cr": "5 F (4 at 1.96 to 1.98 and 1 at 2.47 Å) [distorted CrF₅ square pyramid; 1 more F at 2.93 Å]", "F1 and F2": "1 Cr at 1.97 to 1.98 Å, 1 Fe at 2.10 to 2.16 Å (Cr–F–Fe 121 to 134°) and 1 Pb at 2.53 to 2.54 Å", "F3": "2 Cr at 1.98 and 2.47 Å and 1 Fe at 2.03 Å", "F4": "1 Cr at 1.96 Å and 2 Pb at 2.44 and 2.82 Å"}, "shortest_distances_of_other_pairs_Å": {"Cr–Cr": 3.39, "Fe–Cr": 3.59, "Pb–Cr": 3.68, "Pb–Fe": 3.79}, "lowest_mixture_of_other_formulas": [{"formula": "CrF3", "space_group": "R-3c", "share_of_atoms": 0.467, "formation_energy_eV_per_atom": -3.044, "structure_is_from": "the Materials Project"}, {"formula": "Pb5Cr3F19", "space_group": "I4cm", "share_of_atoms": 0.45, "formation_energy_eV_per_atom": -2.813}, {"formula": "Fe", "share_of_atoms": 0.083}], "energy_above_that_mixture_meV_per_atom": 93}, "structure": {"cell": {"a": 4.429, "b": 5.032, "c": 7.584, "alpha": 84.54, "beta": 90.97, "gamma": 86.9}, "sites": [["Pb", "1a", 0, 0, 0], ["Fe", "1b", 0, 0, 0.5], ["Cr", "2i", 0.477, 0.4959, 0.2768], ["F", "2i", 0.1379, 0.7593, 0.3005], ["F", "2i", 0.1739, 0.7626, 0.7355], ["F", "2i", 0.3374, 0.259, 0.4798], ["F", "2i", 0.4304, 0.2719, 0.9354]], "relaxed_in": "r²SCAN+U (U = 2.5 eV on Fe and 1 eV on Cr)", "before_relaxation": {"source": "a calculated one from the Alexandria database", "space_group": "P-1", "cell": {"a": 4.956, "b": 5.077, "c": 7.273, "alpha": 86, "beta": 87, "gamma": 87.06}, "sites": [["Pb", "1a", 0, 0, 0], ["Fe", "1b", 0, 0, 0.5], ["Cr", "2i", 0.4871, 0.4886, 0.267], ["F", "2i", 0.2003, 0.787, 0.2833], ["F", "2i", 0.2045, 0.7899, 0.7227], ["F", "2i", 0.2896, 0.2813, 0.4777], ["F", "2i", 0.3395, 0.3217, 0.9597]]}}, "notes_on_the_results": {"notes": ["The crystal's relaxation moved far from the starting structure.", "Through its 8 F, Pb shares edges with 2 Pb, 2 Fe and 2 Cr, and corners with 4 Cr. Through its 6 F, Fe shares edges with 2 Pb, and corners with 8 Cr. Through its 5 F, Cr shares edges with 1 Pb and 1 Cr, and corners with 2 Pb and 4 Fe.", "The lowest calculated mixture of competing phases rests on the fitted energy of Fe, with which that metal's compounds are usually off by 0.1 eV for each of its atoms, and seldom by over 0.3. Alloys and other metal-rich compounds of Fe are left out in r²SCAN+U, and one of them might lower the mixture.", "The magnetic order is undecided, since the lowest states are too close to rank with confidence.", "The gap depends on the order: in r²SCAN+U and on the same k-points, another state, with opposed spins and no net moment, has a gap that is 0.14 eV wider.", "Occupations of the d shells' natural orbitals, out of 1 for each spin, with U = 1 eV on Cr and 2.5 eV on Fe: Fe, majority 1.00 × 3, 0.99 × 2 and minority 0.99, 0.09, 0.06, 0.03 × 2; Cr, majority 0.99 × 2, 0.98, 0.93, 0.19 and minority 0.14, 0.06, 0.05, 0.04, 0.03.", "The electrons with a U may settle in several states, and this is the lowest that a search found in this cell.", "The band gap runs from the top of the valence bands at a point near k = (0.4, 0.43, −0.11) in the majority spin to the bottom of the conduction bands at the zone-boundary point k = (0, 0.5, 0) in the other. The least direct gap within one spin lies at the zone-boundary point k = (0, 0.5, 0.5). Here k is in the reciprocal axes of the conventional cell."]}, "run_times": {"relaxation_and_ground_state": ["The learned potential PET-OMat, first guess at the structure, which DFT may not use (12 atoms): 10 s on 4 vCPUs (Intel Xeon).", "r²SCAN+U single point, 12 runs (12 atoms, spin-polarised): from 9 s (36 k-points, light settings) to 24 s (60 k-points) on 4 vCPUs (AMD EPYC), summing to 3.1 min.", "r²SCAN+U single point, 24 runs (spin-polarised): from 7 s (24 atoms, 20 k-points, light settings) to 27 s (24 atoms, 120 k-points) on 16 vCPUs (AMD EPYC), summing to 4.6 min.", "r²SCAN+U search for the lowest filling of the orbitals, 2 runs (12 atoms, 18 k-points, spin-polarised, light settings): 23 to 30 s each on 4 vCPUs (AMD EPYC).", "r²SCAN+U relaxation, 4 runs (12 atoms, 60 k-points, spin-polarised): from 11 s (2 steps) to 32 s (11 steps) on 16 vCPUs (AMD EPYC), summing to 82 s.", "r²SCAN+U single point with band energies, 2 runs (12 atoms, 240 k-points, spin-polarised): 22 s (bands at 44 k-points) and 23 s (bands at 193 k-points) on 16 vCPUs (AMD EPYC).", "r²SCAN+U single point with band energies (12 atoms, 36 k-points, bands at 18 k-points, spin-polarised): 15 s on 4 vCPUs (AMD EPYC).", "r²SCAN+U+SOC single point with band energies, 2 runs (12 atoms, 36 k-points): 13 s (bands at 18 k-points) and 19 s (with a search for the band edges over many further k-points) on 16 vCPUs (AMD EPYC).", "Together these used 2.2 vCPU-hours."]}}